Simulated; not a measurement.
{"formula": "Si3N4", "space_group": "P6_3/m", "property": "point defect", "of": {"defect": "N vacancy", "site": ["N", "2c", "1/3", "2/3", 0.25]}, "method": {"name": "HSE06 supercell at one k-point, with the atoms relaxed from where r²SCAN left them after a search in PBEsol, and corrected for its size, with r²SCAN's changes of energy in a larger supercell of 168 atoms", "program": "VASP 6.6.1, with our DFT code for the band gap and the permittivities, and pydefect 0.10.1 for the correction", "known_error": "Seven anion vacancies' levels were 0.5 eV from measured ones on average; those tests had no larger supercell and no relaxation in the hybrid."}, "notes": ["An element's sites are numbered in the order in which the structure lists them.", "The remaining notes are on the crystal's structure and ground state.", "The gap in r²SCAN is typically 20 to 30% too narrow, by our tests."], "caution": "Some of these results are doubtful; see the notes after them.", "structure": {"cell": {"a": 7.606, "c": 2.906}, "sites": [["Si", "6h", 0.1755, 0.4061, 0.25], ["N", "2c", "1/3", "2/3", 0.25], ["N", "6h", 0.3303, 0.2991, 0.25]], "relaxed_in": "r²SCAN", "starting_structure": "a measured one from the Crystallography Open Database"}, "values": {"host_band_gap_eV": 5.77, "stable_charges": [1, 0, -1, -2, -3], "further_charges_may_be_stable": true, "transition_levels": [{"charges": "+1/0", "above_valence_band_eV": 2.85, "below_conduction_band_eV": 2.92}, {"charges": "0/-1", "above_valence_band_eV": 3.23, "below_conduction_band_eV": 2.54}, {"charges": "-1/-2", "above_valence_band_eV": 5.31, "below_conduction_band_eV": 0.46}, {"charges": "-2/-3", "above_valence_band_eV": 5.39, "below_conduction_band_eV": 0.37}], "capture_of_a_carrier": {"charge_before": 1, "captures": "electron", "zero_phonon_line_eV": 2.92, "relaxation_energy_eV": 1.06, "mean_phonon_energy_meV": 75, "huang_rhys_factor": 14.2, "classical_barrier_to_nonradiative_capture_eV": 0.82, "emission_peak_if_radiative_eV": 1.86, "emission_width_at_300_K_eV": 0.7}}, "ground_state": {"method": "r²SCAN", "program": "our DFT code", "energy_above_hull_meV_per_atom": 0, "magnetic_order": "none"}, "notes_on_the_results": {"notes": ["Charges from +3 to −3 were calculated, in a supercell of 84 atoms whose images lie 9.6 Å apart. There, at one mean-value k-point, away from Γ, VASP relaxed 36 defect structures with PBEsol, and then, with r²SCAN, the best at each charge that the defect held. A relaxation stops, often at its first step in the second functional, once it is predicted to gain under 4 meV more in the first or 8 meV in the second, and that gain is counted. One that runs out of steps may have up to 50 meV left. The size correction (after Kumagai and Oba) uses a static permittivity of 7.7. Each of two sites of N had its own search through the charges. The numbers here are for the site N1, on which the defect costs least in r²SCAN, to within 0.1 eV, in mid-gap.", "VASP then relaxed the perfect cell and five of the defect's structures in HSE06, on the same lattice. The perfect cell's atoms hardly moved. The valence-band top is the perfect cell's highest level, moved by r²SCAN's step from its k-point to the true top, and the gap of 5.8 eV is HSE06's by our DFT code.", "With r²SCAN, VASP also relaxed the states that are stable or nearly so in a larger supercell, of 168 atoms whose images lie 13.2 Å apart, and corrected them likewise. That changed their energies by +0.01 eV at +1, −0.01 eV at 0, −0.03 eV at −1, +0.03 eV at −2 and +0.07 eV at −3. HSE06 wasn't run in that cell, and its energies at those charges are given the same changes.", "As the Fermi level rises through the gap, the defect's charge seems to go from +1 to 0, then −1, then −2, then −3. (+1/0) lies 2.85 eV above the valence-band top and 2.92 eV below the conduction-band bottom. (0/−1) lies 3.23 eV above the valence-band top and 2.54 eV below the conduction-band bottom. (−1/−2) lies 5.31 eV above the valence-band top and 0.46 eV below the conduction-band bottom. (−2/−3) lies 5.39 eV above the valence-band top and 0.37 eV below the conduction-band bottom.", "Counting from the valence-band top, the study from r²SCAN's energies, in the same gap, has (+1/0) at 2.87 eV; (0/−1) at 3.34 eV; (−1/−2) at 5.32 eV; (−2/−3) at 5.51 eV.", "At a charge of +1, its 3 nearest Si (at first 1.73 Å away) move by under 0.05 Å on average. At a charge of 0, with one unpaired electron and 68% of the atoms' spin on two Si and one N, its 3 nearest Si (at first 1.73 Å away) move by up to 0.3 Å inwards. At a charge of −1, its 3 nearest Si (at first 1.73 Å away) move by up to 0.5 Å inwards. At a charge of −2, with one unpaired electron and 46% of the atoms' spin on two Si, its 3 nearest Si (at first 1.73 Å away) move by 0.1 to 0.4 Å inwards. At a charge of −3, its 3 nearest Si (at first 1.73 Å away) move about 0.3 Å inwards.", "The defect's own relaxation in HSE06 gained 0.01 eV at +1, 0.01 eV at 0, 0.01 eV at −1, 0.01 eV at −2 and 0.01 eV at −3.", "At a charge of +1 the defect can capture an electron from the conduction-band bottom, which frees 2.92 eV. The atoms then move, by 2.2 amu^½ Å in mass-weighted distance, and give 1.06 eV to phonons, so the emission peaks at 1.86 eV. Of that relaxation, 0.23 eV is the correction for the cell's size, mostly for the ions' polarisation beyond it. The motion and its forces are only those within the cell. By the forces that set off that motion, the phonons' mean energy is 75 meV, and so the Huang–Rhys factor is 14. That makes the band 0.66 eV wide at half its height in the cold, and 0.70 eV at 300 K. The two states' parabolas cross 0.82 eV up, which is the classical barrier to capture without light. Any error in HSE06's gap passes into these energies. Stiff modes rule the phonons' mean energy, so the Huang–Rhys factor is a lower bound. In our one test, HSE06 put the emission of C in GaN 0.6 eV too low.", "The levels on the other site are only for information, and are from r²SCAN's energies in the first supercell, counted from HSE06's valence-band top. On N2 it costs 0.01 eV more in mid-gap, and has (+1/0) at 2.44 eV; (0/−1) at 3.10 eV; (−1/−2) at 5.01 eV; (−2/−3) at 5.58 eV. Another site is within 0.1 eV of the cheapest somewhere in the gap, and its donor and acceptor levels may differ from the reported site's by over 0.25 eV, so the real crystal may have both sites' levels.", "The study in r²SCAN has these doubts, which the hybrid hasn't tested. A separate search, for the crystal's doping limits, found this defect lower in the first supercell, with a formation energy at the valence-band top of 6.66 eV at a charge of −1, 11.67 eV at −2, 17.25 eV at −3 and 23.21 eV at −4, though perhaps on another site. So a stable charge or a level may be missing or wrong here.", "The charge −2 is stable by only 0.04 eV, which is within this method's error, so it may not be stable at all. In the study in r²SCAN, the last electron at a charge of −3 is bound hardly more deeply, if at all, than one that traps itself in the perfect crystal, which gains perhaps 0.28 eV with its self-interaction avoided. So it may belong or pass to the host, and that charge may not be stable. HSE06 often makes so wide a gap too narrow, by a few tenths of an eV or, in the widest, by over 2 eV, so levels may lie further from one edge or both than is given, and one just inside the true gap may be missed."]}, "run_times": {"this_property": ["Our DFT code, r²SCAN single point (14 atoms, 72 k-points): 5 s on 4 vCPUs (AMD EPYC).", "Our DFT code, HSE06 single point with band energies (14 atoms, 63 k-points, bands at 6 k-points): 34 s on 16 vCPUs (AMD EPYC).", "Our DFT code, r²SCAN single point with band energies (14 atoms, 160 k-points, bands at 4 k-points): 6 s on 4 vCPUs (AMD EPYC).", "Our DFT code, r²SCAN DFPT Γ-point phonons, permittivity and Born charges with their ground state (14 atoms, 72 k-points, 72-point k-mesh for the density and further k-points of its own for the field's response): 18 s on 16 vCPUs (AMD EPYC).", "pydefect, finite-size charge corrections, 47 runs: 2 to 4 s each on 4 vCPUs, summing to 2.3 min.", "Its runs, timed or not, include those on the perfect crystal, and the semilocal search for the defect's structures."]}}